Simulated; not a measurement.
{"film": "amorphous InGaZnO₄", "defect": "one added H", "method": "Plane-wave PAW DFT in VASP 6.6.1, with the potentials In_d, Ga_d_GW, Zn, O and H, at 450 eV, in a periodic amorphous cell of about 72 metal atoms, made self-consistent at the one k-point (¼, ¼, ¼). Each run begins with a rough one in PBEsol, which in a charged cell gives a BRMIX warning, as it starts from neutral atoms. Every run is a single point at a structure that r²SCAN relaxed in our DFT code, in a cell that a learned potential had quenched. A defect's structure is a minimum from a search about one site. It needn't be the lowest there, nor its charge the stable one. The cell has one defect for about 100 O, and a uniform background cancels any charge. Its O are matched to the perfect film's by the least movement, which also names any vacant site, and a distance from the defect is from the nearest of that site and its H. r²SCAN and LAK are meta-GGAs, and HSE06 is a screened hybrid. A quadrupole coupling, as NMR sees it, is C_Q = eQV_zz/h, where V_zz is the largest principal value in size of the electric field gradient at the nucleus, with the atoms at rest and no spin. η is that tensor's asymmetry, from 0 to 1, and near 1 the sign of C_Q means little. Q is 2.85783 for ²H, −25.58 for ¹⁷O, 772 for ¹¹⁵In, 107 for ⁷¹Ga and 122 for ⁶⁷Zn, in mb (Pyykkö, Mol. Phys. 116, 1328, 2018), the last good to 8%. The cores are frozen, so their polarisation is left out. The atoms described are any H, any hydroxyl's O, the nearest metal to any H on metal and, where electrons are trapped, the nearby metal or pair of metals whose spheres gain most s electrons in r²SCAN. Beside an H, those must also match the metals that hold the electrons in our DFT code. If that leaves no O or no metal, the most changed one is added, which is that within 4 Å whose 1s level the defect moves most, up or down. In, Ga and Zn count as bonded to O within 2.65, 2.35 and 2.5 Å, and to H within 2.45, 2.2 and 2.25, and H to O within 1.3.", "film's_making": "The film is modelled by 8 cubic, periodic and stoichiometric cells of 168 atoms, with no surface and no hydrogen of their own. A learned potential cooled each from a melt, at 10 K/ps from 1,900 to 700 K, at no pressure. r²SCAN relaxed the cells to zero pressure, though a cube keeps a shear stress of about 1 GPa, and aged them: it put a vacancy (neutral, and +2) or a proton at each O, or a hydride beside each metal atom, relaxed, undid that and relaxed again, and kept any form that was over 0.04 eV lower with no O–O or metal–metal bond. A wider search can still find lower ones. A sputtered or ALD film isn't made so, and its structure may differ.", "known_errors": "Against PySCF's r²SCAN with all electrons in 11 small molecules, the gradients at In, Ga and Zn were on average 10 to 12% too small with the usual potentials, and 2 to 4% with semicore ones, which free the next s and p shells. With either they were about 4% too small at O, and 3% too large at H. In four cells of amorphous InGaZnO₄, semicore potentials raised In's by 10%, Ga's by 9% and Zn's by 4%. No value here is corrected for that. In five defects' cells with the usual potentials, a cutoff of 600 eV or four k-points moved an element's in r²SCAN by under 1% on average. No larger cell was tried, and no second code has repeated a film.", "lab_check": "Against seven measured couplings of Zn, Ga and O in crystalline oxides and hydroxides, r²SCAN's median miss was 20%, which misses our bar of 15%, LAK's 20% and HSE06's 18%. r²SCAN's were 20 to 26% too small at three Ga, 43% at the one Zn, and up to 17% too large at three O. With semicore potentials, which we tried afterwards, its median miss was 18%. We found none at In or H, or in a film.", "series": "Quadrupole couplings: added H atoms in amorphous InGaZnO₄", "cell": {"name": "cell 4, site 106", "atoms_with_no_defect": "In24 Ga24 Zn24 O96", "side_Å": 12.96, "film's_density_g/cm³": 5.84}, "charge": "−1", "hydrogen_is": "H on metal", "atoms_within_4_Å_of_the_defect_or_described_below,_by_their_numbers_in_this_cell,_xyz_in_Å": "H 168: 0.00 0.00 0.00; Zn 63: -0.15 -0.41 -1.62; Ga 34: 0.79 0.98 1.15; O 106: 1.60 -0.60 1.82; O 165: 0.79 2.45 -0.01; O 129: -1.96 -1.38 -1.25; Zn 60: 0.22 -1.99 1.86; O 113: -0.62 1.53 2.34; O 94: -0.72 1.32 -2.44; O 103: 0.06 -2.96 0.02; O 81: -1.61 -1.44 2.08; O 111: 1.39 -1.04 -2.58; Ga 38: 0.35 2.63 -1.76; Ga 36: -2.05 0.32 2.47; Zn 71: -3.33 -0.42 -0.09; O 90: -3.08 0.99 1.10; Ga 43: -1.50 -3.19 -0.86; O 147: 1.92 2.00 2.40; Zn 67: 3.22 -1.36 1.10; O 108: 2.86 -2.43 -0.50", "about_this_form": ["A wider search in r²SCAN has since found a lower form at this site and charge.", "This form came from a search for H on metal, which usually isn't the lowest at this charge: in r²SCAN a hydroxyl beside a metal–metal bond is often lower."], "nuclei": [{"nucleus": "²H of atom 168", "is": "an H on metal", "neighbours_(and_how_many_O_each_metal_has)": "Zn at 1.68 Å (3 O), Ga at 1.71 Å (4 O); nearest O at 2.50 and 2.58 Å", "C_Q_MHz": {"r²SCAN": 0.083, "LAK": 0.085, "HSE06": 0.086}, "η": {"r²SCAN": 0.15, "LAK": 0.15, "HSE06": 0.14}}, {"nucleus": "¹⁷O of atom 106", "is": "the most changed O within 4 Å", "neighbours_(and_how_many_O_each_metal_has)": "Ga at 1.90 Å (4 O), Zn at 1.92 Å (4 O), Zn at 1.96 Å (4 O), In at 2.62 Å (5 O)", "from_the_defect_Å": 2.5, "in_the_perfect_film": "Ga at 1.81 Å (4 O), Zn at 2.02 Å (4 O), Zn at 2.09 Å (4 O), Zn at 2.17 Å (4 O)", "moved_from_there_Å": 1.59, "in_the_perfect_film_in_r²SCAN": {"C_Q_MHz": 2.28, "η": 0.52}, "C_Q_MHz": {"r²SCAN": 2.69, "LAK": 2.54, "HSE06": -2.77}, "η": {"r²SCAN": 0.98, "LAK": 0.96, "HSE06": 0.99}}, {"nucleus": "⁶⁷Zn of atom 63", "is": "the nearest metal to an H on metal", "neighbours": "O at 1.93, 1.99 and 2.09 Å; H at 1.68 Å; nearest metal Ga at 3.09 Å", "from_the_defect_Å": 1.68, "in_the_perfect_film": "O at 1.91, 2.02, 2.08 and 2.17 Å; nearest metal Ga at 3.17 Å", "moved_from_there_Å": 0.18, "in_the_perfect_film_in_r²SCAN": {"C_Q_MHz": -19.2, "η": 0.93}, "C_Q_MHz": {"r²SCAN": -15.5, "LAK": -15.6, "HSE06": -16.1}, "η": {"r²SCAN": 0.97, "LAK": 0.97, "HSE06": 0.93}}], "other_atoms_within_4_Å": {"columns": "the atom (and its neighbours), its distance from the defect in Å, C_Q in MHz in the perfect film in r²SCAN, the same here in r²SCAN, LAK and HSE06, and η here in r²SCAN", "rows": ["Ga 34 (4 O and 1 H, was 4 O) 1.71 17.2 17.8 18.1 18.4 0.58", "O 165 (InGa2) 2.57 5.30 5.06 4.69 5.25 0.72", "O 129 (InGaZn2) 2.70 1.52 1.27 1.16 1.36 0.33", "Zn 60 (4 O) 2.73 -17.7 -21.0 -21.3 -21.8 0.16", "O 113 (Ga3) 2.86 3.57 3.39 3.18 3.51 0.44", "O 94 (InGaZn) 2.86 5.27 4.74 4.34 4.97 0.38", "O 103 (Ga2Zn) 2.96 5.75 5.98 5.64 6.14 0.31", "O 81 (GaZn2) 3.00 5.52 5.47 5.11 5.64 0.47", "O 111 (InGaZn) 3.11 4.89 4.93 4.48 5.22 0.50", "Ga 38 (4 O) 3.19 -11.7 10.3 10.4 10.9 0.91", "Ga 36 (4 O) 3.23 -14.7 11.0 11.0 11.5 0.96", "Zn 71 (4 O) 3.36 -21.6 -23.6 -23.8 -24.7 0.36", "O 90 (GaZn2) 3.42 5.15 5.40 5.03 5.58 0.34", "Ga 43 (4 O) 3.63 22.3 21.7 21.7 22.5 0.70", "O 147 (In2Ga2) 3.67 2.37 2.68 2.55 2.82 0.09", "Zn 67 (4 O) 3.67 27.0 34.9 35.6 35.2 0.28", "O 108 (InGa2Zn) 3.79 2.99 2.94 2.80 2.95 0.76"]}, "run_times": ["r²SCAN ground state, with core levels and field gradients, in VASP, 2 runs (168 to 169 atoms): 588 to 1,881 s each on 16 vCPUs (Intel Xeon).", "LAK ground state, with core levels and field gradients, in VASP (169 atoms): 794 s on 16 vCPUs (Intel Xeon).", "HSE06 ground state, with core levels and field gradients, in VASP (169 atoms): 4,169 s on 16 vCPUs (AMD EPYC)."]}